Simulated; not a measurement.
{"material": "amorphous SiO₂/largely crystalline HfO₂ with an oxide layer of 75% Gd and 25% In", "family": "dipole layers between amorphous silica and largely crystalline hafnia", "design": {"dopant": "Gd", "codopant": "In", "share": 25}, "added_cations_1e14_per_cm2": {"Gd": 5.44, "In": 1.81}, "method": "Learned potentials made this structure. NEP89 quenched the two films, and PET-MAD relaxed them, and then, with every mass set to 25 u, melted the middle of the stack at 5000 K, held it at 3200 K for 4.5 ps, cooled it to 1400 K in 9 ps and then to 100 K, and relaxed it. r²SCAN in VASP at 420 eV (PAW, Γ point, dipole correction) then relaxed it for up to 12 steps, towards 0.12 eV/Å. Atoms tagged 0 stayed where the potentials put them, and those tagged 2 moved as one body. A threshold shift is the vacuum step of a blank, which is the same stack with a layer of HfO₂, less this stack's. The learned potential is poor for open 4f shells, so it melted Y in place of Gd, and only the DFT relaxation tells the two apart. There Gd is trivalent, with its 4f electrons held in the core, so their levels are left out of the gap. Our DFT code has no PAW file of Eu, Gd or Yb with 4f in the core, so VASP calculated these cells. The undoped ones are our DFT code's.", "check_against_measurements": "This method missed its check: for six elements, differences between mean shifts were 0.32 V off, where 0.25 was allowed and predicting no change gives 0.44. That supports a large change's direction, and not its size. The other quantities are unchecked. Measured with Gd alone, in other stacks: about −0.35 V from a cap of unknown dose, though +0.11 V without the gate's silicon overlayer (Caraveo-Frescas et al., Applied Physics Letters, 2012). No measured shift was compared for In.", "limits": "There is no silicon channel, gate metal or fixed charge, and the layer was put at the interface by hand. The potentials have no explicit long-range electrostatics. PET-MAD's energies favour large dipoles more than r²SCAN's do, so it probably exaggerates differences between layers. The slab's free faces can set its gap. The melt's height is fixed by an assumed volume for each oxide, which the added thickness mostly repeats.", "note": "This is one small glass. Its step scatters from glass to glass by 0.6 to 1.2 V, depending on the layer, so only the mean of many is a prediction. A state's shares are of its weight inside VASP's PAW spheres, and another division would give other shares.", "zero_of_the_shifts": "The blank only adds HfO₂ to HfO₂, which should shift nothing, yet its vacuum step lies 0.26 ± 0.05 V from that of the stack with no layer, for an unknown cause. So the zero of these shifts is unsure by about that much, and those from the blank were mostly more negative than the measured ones.", "threshold_shift_of_all_cells_V": {"mean": -0.324, "standard_error": 0.075, "cells": 127, "mean_from_the_stack_with_no_layer": -0.064}, "r2SCAN": {"vacuum_step_hafnia_less_silica_eV": -1.015, "slab_gap_eV": 3.838, "highest_filled_state_shares": {"Si": 0.0, "O": 0.91, "Hf": 0.07, "Gd": 0.02, "In": 0.0}, "lowest_empty_state_shares": {"Si": 0.04, "O": 0.4, "Hf": 0.13, "Gd": 0.12, "In": 0.3}, "threshold_shift_V": -0.59, "largest_force_left_eV_per_angstrom": 0.315, "dopants": {"Gd": {"effective_coordination_number": 5.96, "oxygen_bond_angstrom": 2.301, "share_of_its_oxygens_on_Si": 0.37, "share_of_its_oxygens_on_Hf": 0.59}, "In": {"effective_coordination_number": 4.8, "oxygen_bond_angstrom": 2.103, "share_of_its_oxygens_on_Si": 0.5, "share_of_its_oxygens_on_Hf": 0.4}}, "Si_O_Si_bridges": 42, "oxygens_on_one_Si": 12, "O_O_bonds": 0}, "structure_from_the_learned_potentials": {"cell_angstrom": [10.5, 10.5, 29.0], "elements": "Si Si O O Si O O Si O Si Si Si O O O O Si Si O O O O Si O O O O O Si O Si O O O O O Si O Si O Si O O O O O O O O O Si O Si Si Si Si O Si O O O O O Si Si O O O O O O Si O Hf O Hf O O O O O O O O O Hf O Hf Hf O O O O O O Hf Hf O Hf Hf O O O O O O Hf Hf O Hf Hf Hf O O Hf O Hf O O Hf O Hf O O Hf Hf O Hf O O O O O O Hf O O O O Hf O Hf O O O Gd O Gd In O Gd O O Gd In O O Gd O O O O O Gd", "tags": "01100001000110100010110101011010010101101011100000010111000111101101010122212111112121121221121211112112222111212221222222221211222111221122111111111111111111111111", "positions_angstrom": [[4.136, 7.156, 6.511], [2.646, 10.473, 13.359], [5.854, 3.592, 13.248], [8.192, 3.64, 8.83], [0.783, 10.255, 6.163], [3.46, 0.611, 9.196], [5.888, 6.121, 8.73], [6.268, 7.527, 11.691], [10.328, 5.417, 8.108], [1.398, 2.364, 6.657], [1.23, 7.497, 6.082], [9.158, 8.318, 11.07], [9.899, 7.247, 12.072], [1.045, 3.868, 6.233], [2.659, 2.737, 10.28], [9.166, 0.664, 9.028], [3.33, 0.616, 7.588], [4.938, 7.411, 9.127], [5.968, 8.333, 13.092], [4.761, 0.127, 7.049], [1.257, 9.664, 13.161], [9.707, 7.887, 9.558], [5.347, 4.935, 7.708], [2.327, 0.995, 14.611], [4.253, 4.158, 8.617], [6.505, 6.045, 12.215], [7.31, 9.97, 7.264], [3.334, 5.71, 13.805], [2.652, 4.848, 12.632], [4.71, 5.647, 6.392], [8.781, 3.659, 10.345], [0.608, 2.029, 8.038], [0.932, 1.259, 5.528], [1.083, 0.628, 10.255], [3.703, 7.352, 8.07], [5.216, 2.982, 10.753], [5.804, 9.42, 7.333], [7.708, 3.131, 11.405], [0.094, 5.926, 11.445], [8.168, 1.87, 6.883], [10.486, 1.49, 9.435], [9.794, 10.191, 6.76], [5.891, 1.652, 15.115], [3.102, 0.626, 11.932], [6.302, 1.108, 12.336], [0.265, 6.257, 5.639], [1.03, 7.616, 7.712], [5.348, 8.243, 6.265], [2.071, 10.156, 7.182], [5.714, 8.797, 8.836], [7.937, 3.423, 7.256], [10.081, 2.697, 10.401], [8.584, 0.428, 7.507], [2.612, 1.13, 10.461], [3.927, 3.754, 10.177], [10.194, 10.204, 13.263], [6.418, 3.913, 7.079], [10.377, 4.962, 6.546], [2.784, 7.264, 5.655], [4.892, 7.509, 10.742], [9.492, 9.662, 14.609], [9.351, 5.076, 10.862], [3.824, 9.606, 14.04], [0.256, 6.779, 8.877], [6.268, 2.651, 11.938], [1.079, 6.287, 10.185], [2.973, 2.084, 6.959], [3.466, 4.932, 11.22], [0.846, 8.879, 5.312], [7.153, 6.678, 15.526], [8.918, 4.305, 6.301], [6.041, 3.207, 14.818], [3.456, 0.014, 23.624], [10.076, 7.012, 22.16], [5.942, 1.762, 21.86], [2.981, 5.351, 19.605], [5.939, 5.261, 21.867], [1.483, 5.26, 18.027], [4.611, 10.499, 20.017], [7.208, 3.447, 19.794], [9.302, 4.341, 17.865], [6.93, 10.003, 15.608], [0.69, 8.76, 21.868], [4.392, 9.071, 17.89], [0.688, 5.262, 21.873], [8.361, 5.202, 19.526], [4.522, 1.741, 18.084], [2.163, 1.763, 23.252], [3.132, 1.776, 19.573], [8.704, 3.511, 23.629], [8.665, 1.767, 21.664], [1.983, 7.158, 19.568], [9.644, 1.521, 17.788], [3.418, 1.769, 21.668], [1.744, 7.109, 16.183], [10.075, 3.512, 22.157], [0.549, 0.065, 18.493], [1.091, 3.535, 15.991], [0.585, 3.416, 18.169], [8.423, 1.789, 19.524], [5.94, 8.761, 21.865], [7.303, 0.036, 19.753], [9.858, 3.372, 20.0], [3.416, 8.76, 21.671], [3.454, 3.511, 23.626], [8.662, 5.261, 21.672], [2.162, 5.26, 23.257], [3.179, 8.811, 19.57], [7.04, 8.818, 17.926], [8.371, 8.637, 19.535], [2.161, 8.76, 23.255], [0.621, 7.215, 17.895], [8.704, 0.014, 23.619], [8.703, 7.012, 23.63], [7.411, 8.76, 23.253], [9.796, 6.927, 19.779], [10.079, 0.012, 22.152], [6.263, 3.51, 23.678], [3.413, 5.261, 21.67], [7.412, 1.763, 23.249], [3.453, 7.011, 23.625], [4.828, 0.012, 22.154], [6.265, 0.014, 23.678], [1.013, 3.51, 23.684], [5.673, 3.487, 18.374], [7.41, 5.26, 23.255], [7.286, 6.939, 19.669], [5.829, 0.04, 18.361], [1.016, 0.013, 23.678], [1.013, 7.014, 23.688], [6.262, 7.012, 23.681], [6.878, 5.103, 17.917], [4.181, 5.047, 18.02], [9.716, 8.982, 17.942], [4.825, 3.511, 22.153], [8.665, 8.758, 21.67], [4.547, 3.499, 20.04], [2.037, 0.018, 19.929], [0.691, 1.764, 21.865], [4.825, 7.01, 22.154], [2.024, 3.509, 19.717], [1.176, 2.51, 14.321], [4.471, 7.055, 19.931], [10.202, 1.354, 13.56], [9.498, 9.74, 11.84], [5.538, 6.217, 14.121], [1.046, 5.225, 12.534], [2.942, 5.291, 16.075], [8.3, 5.134, 16.246], [9.807, 0.074, 20.053], [8.064, 1.307, 15.907], [7.556, 8.203, 10.959], [4.431, 7.033, 16.02], [8.399, 8.402, 16.001], [5.859, 10.295, 13.816], [1.776, 9.057, 17.849], [5.146, 4.231, 15.669], [3.143, 8.71, 16.027], [7.677, 3.427, 15.22], [7.015, 1.773, 17.83], [2.515, 3.329, 13.192], [9.604, 6.68, 16.706], [1.708, 1.669, 18.022], [5.671, 6.988, 17.958]]}, "structure_after_r2SCAN": {"cell_angstrom": [10.5, 10.5, 29.0], "elements": "Si Si O O Si O O Si O Si Si Si O O O O Si Si O O O O Si O O O O O Si O Si O O O O O Si O Si O Si O O O O O O O O O Si O Si Si Si Si O Si O O O O O Si Si O O O O O O Si O Hf O Hf O O O O O O O O O Hf O Hf Hf O O O O O O Hf Hf O Hf Hf O O O O O O Hf Hf O Hf Hf Hf O O Hf O Hf O O Hf O Hf O O Hf Hf O Hf O O O O O O Hf O O O O Hf O Hf O O O Gd O Gd In O Gd O O Gd In O O Gd O O O O O Gd", "tags": "01100001000110100010110101011010010101101011100000010111000111101101010122212111112121121221121211112112222111212221222222221211222111221122111111111111111111111111", "positions_angstrom": [[4.136, 7.156, 6.511], [2.585, 10.268, 13.296], [5.956, 3.232, 13.047], [8.192, 3.64, 8.83], [0.783, 10.255, 6.163], [3.46, 0.611, 9.196], [5.888, 6.121, 8.73], [6.242, 7.334, 11.626], [10.328, 5.417, 8.108], [1.398, 2.364, 6.657], [1.23, 7.497, 6.082], [9.096, 8.2, 11.023], [9.836, 7.139, 12.051], [1.045, 3.868, 6.233], [2.623, 2.671, 10.331], [9.166, 0.664, 9.028], [3.33, 0.616, 7.588], [4.938, 7.411, 9.127], [6.053, 7.996, 13.127], [4.761, 0.127, 7.049], [1.173, 9.463, 13.145], [9.661, 7.828, 9.521], [5.347, 4.935, 7.708], [2.296, 0.905, 14.422], [4.253, 4.158, 8.617], [6.49, 5.797, 11.915], [7.31, 9.97, 7.264], [3.388, 5.922, 13.619], [2.684, 4.895, 12.619], [4.71, 5.647, 6.392], [8.772, 3.54, 10.335], [0.608, 2.029, 8.038], [0.932, 1.259, 5.528], [1.061, 0.543, 10.21], [3.703, 7.352, 8.07], [5.198, 2.775, 10.607], [5.804, 9.42, 7.333], [7.728, 2.758, 11.248], [0.045, 5.809, 11.443], [8.168, 1.87, 6.883], [10.5, 1.459, 9.419], [9.794, 10.191, 6.76], [6.056, 1.207, 14.856], [3.027, 0.472, 11.89], [6.186, 0.732, 12.101], [0.265, 6.257, 5.639], [1.03, 7.616, 7.712], [5.348, 8.243, 6.265], [2.071, 10.156, 7.182], [5.714, 8.797, 8.836], [7.937, 3.423, 7.256], [10.146, 2.684, 10.382], [8.584, 0.428, 7.507], [2.58, 1.053, 10.45], [3.927, 3.651, 10.147], [10.126, 10.056, 13.144], [6.418, 3.913, 7.079], [10.377, 4.962, 6.546], [2.784, 7.264, 5.655], [4.844, 7.494, 10.738], [9.278, 9.555, 14.442], [9.273, 4.942, 10.956], [3.761, 9.362, 13.908], [0.256, 6.779, 8.877], [6.264, 2.278, 11.723], [1.025, 6.235, 10.198], [2.973, 2.084, 6.959], [3.501, 4.817, 11.208], [0.846, 8.879, 5.312], [7.28, 6.119, 15.304], [8.918, 4.305, 6.301], [6.213, 2.76, 14.582], [3.588, -0.707, 23.347], [10.208, 6.291, 21.884], [6.074, 1.042, 21.584], [3.088, 4.678, 19.358], [6.072, 4.541, 21.591], [1.615, 4.584, 17.81], [4.753, 9.797, 19.722], [7.357, 2.765, 19.6], [9.475, 3.784, 17.672], [6.798, 9.592, 15.802], [0.823, 8.04, 21.591], [4.53, 8.4, 17.606], [0.82, 4.542, 21.597], [8.478, 4.51, 19.311], [4.68, 1.054, 17.796], [2.295, 1.042, 22.976], [3.303, 1.071, 19.299], [8.836, 2.79, 23.352], [8.797, 1.047, 21.388], [2.133, 6.51, 19.279], [9.775, 0.877, 17.578], [3.55, 1.048, 21.392], [1.842, 6.388, 15.953], [10.208, 2.791, 21.881], [0.694, -0.604, 18.248], [0.918, 2.981, 15.831], [0.701, 2.753, 18.015], [8.536, 1.085, 19.293], [6.073, 8.04, 21.588], [7.451, -0.668, 19.368], [9.995, 2.657, 19.756], [3.548, 8.039, 21.395], [3.586, 2.791, 23.35], [8.794, 4.54, 21.395], [2.294, 4.54, 22.98], [3.342, 8.161, 19.294], [7.199, 8.018, 17.71], [8.517, 7.929, 19.288], [2.294, 8.04, 22.979], [0.748, 6.559, 17.648], [8.836, -0.706, 23.342], [8.835, 6.291, 23.354], [7.543, 8.04, 22.976], [9.94, 6.243, 19.506], [10.211, -0.708, 21.875], [6.395, 2.79, 23.402], [3.545, 4.54, 21.394], [7.545, 1.042, 22.972], [3.585, 6.29, 23.349], [4.961, -0.708, 21.877], [6.398, -0.707, 23.402], [1.145, 2.79, 23.408], [5.832, 2.776, 18.183], [7.543, 4.54, 22.979], [7.438, 6.225, 19.49], [6.02, -0.661, 17.921], [1.148, -0.708, 23.402], [1.145, 6.293, 23.411], [6.395, 6.292, 23.404], [7.024, 4.377, 17.677], [4.308, 4.297, 17.814], [9.848, 8.338, 17.705], [4.957, 2.791, 21.876], [8.797, 8.037, 21.394], [4.694, 2.733, 19.803], [2.173, -0.676, 19.654], [0.823, 1.043, 21.588], [4.958, 6.289, 21.878], [2.182, 2.821, 19.487], [1.135, 2.375, 14.065], [4.584, 6.345, 19.696], [10.171, 1.185, 13.371], [9.456, 9.632, 11.721], [5.669, 5.66, 13.924], [1.035, 5.067, 12.48], [3.083, 4.6, 15.861], [8.485, 4.594, 16.049], [9.943, -0.627, 19.8], [8.278, 0.826, 15.718], [7.502, 8.085, 10.923], [4.574, 6.336, 15.875], [8.424, 7.894, 15.799], [5.82, 9.962, 13.72], [1.896, 8.395, 17.557], [5.271, 3.733, 15.413], [3.254, 7.973, 15.723], [7.832, 2.948, 14.96], [7.167, 1.196, 17.623], [2.679, 3.496, 13.489], [9.742, 6.164, 16.377], [1.838, 1.019, 17.788], [5.792, 6.255, 17.771]]}, "run_times": ["melt and quench of 2 cells with the learned potential PET-MAD, 64 runs (164 atoms): 2,525 to 8,018 s each on 4 vCPUs (AMD EPYC, Intel Xeon).", "r²SCAN relaxation in VASP, 128 runs (164 atoms): 1,011 to 12,956 s each on 16 vCPUs (AMD EPYC, Intel Xeon).", "HSE06 single point in VASP, 4 runs (164 atoms): 1,352 to 2,880 s each on 16 vCPUs (AMD EPYC)."]}